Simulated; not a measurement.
{"formula": "Rh3IrGe4", "space_group": "Pm", "property": "surface energy and work function", "of": {"face": "(0 1 1)", "terminations": ["2 Ge, with 2 Rh at 0.82 Å beneath it as cut", "2 Ge, with RhIr at 0.82 Å beneath it as cut"]}, "method": {"name": "r²SCAN on a slab", "program": "dft", "known_error": "In our r²SCAN tests, work functions were 0.2 eV too low on average and up to 0.7 (37 faces of 16 crystals), and five elements' mean surface energies within 21% of measurement; compounds' are untested."}, "notes": ["The surface stress is rough: in our test on one face of a metal, it went from 0.8 to 1.9 N/m with the mesh and the thickness.", "The cut breaks 14.7 Rh–Ge (2.48 to 2.56 Å), 4.9 Ir–Ge (2.49 to 2.56 Å), 2.5 Rh–Ir (3.12 Å) and 2.5 Rh–Rh (3.12 Å) bonds per nm², for the two new faces together.", "The slab's two sides differ, so its energy and stress are their means, and any pair of numbers is in the order of the terminations.", "The slab is bare and stoichiometric. A learned potential (PET-OMat) chose its cut and starting positions, from which r²SCAN relaxed it, with its middle held. A reconstruction may have been missed, and no other thickness was tried.", "The values leave out spin–orbit coupling."], "structure": {"cell": {"a": 5.644, "b": 3.379, "c": 6.386, "beta": 90.12}, "sites": [["Rh", "1a", 0, 0, 0], ["Rh", "1a", 0.5004, 0, 0.09], ["Rh", "1b", 0.0086, 0.5, 0.5899], ["Ir", "1b", 0.5091, 0.5, 0.5002], ["Ge", "1a", 0.3123, 0, 0.7279], ["Ge", "1a", 0.8116, 0, 0.3628], ["Ge", "1b", 0.1984, 0.5, 0.2251], ["Ge", "1b", 0.6969, 0.5, 0.8642]], "relaxed_in": "r²SCAN", "starting_structure": "a calculated one from the Open Quantum Materials Database", "slab": {"atoms": 32, "thickness_A": 11.9, "surface_cell": {"a": 5.64, "b": 7.23, "gamma": 90.1}}}, "values": {"mean_surface_energy_J_per_m2": 1.37, "work_function_eV": [4.63, 4.63], "mean_tensile_surface_stress_averaged_over_directions_N_per_m": 0.2, "outer_atoms_move_out_from_slab_middle_A": [{"Ge": -0.24}, {"Ge": -0.23}]}, "ground_state": {"method": "r²SCAN", "program": "dft", "energy_above_hull_meV_per_atom": 0, "magnetic_order": "none"}, "run_times": {"this_property": ["The learned potential PET-OMat, first guess at the structure, which DFT may not use (8 atoms): 37 s on 4 vCPUs (AMD EPYC).", "The learned potential PET-OMat, screening and relaxations of candidate slabs, 3 runs (at most 112 atoms): from 59 s (1 face) to 2.7 min (14 faces) on 16 vCPUs, summing to 4.8 min.", "r²SCAN relaxation in a fixed cell, 4 runs (cell with vacuum): from 17 s (16 atoms, 77 k-points, 6 steps) to 62 s (32 atoms, 35 k-points, 5 steps) on 16 vCPUs (AMD EPYC), summing to 2.1 min.", "r²SCAN single point, 7 runs: from 24 s (16 atoms, 160 k-points, cell with vacuum) to 60 s (24 atoms, 112 k-points, cell with vacuum) on 16 vCPUs, summing to 5.5 min.", "Together these used 3.3 vCPU-hours.", "These runs were for 4 cuts of its faces together."]}}